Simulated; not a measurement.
{"material": "amorphous SiO₂/largely crystalline HfO₂ with an oxide layer of 75% Nb and 25% Ga", "family": "dipole layers between amorphous silica and largely crystalline hafnia", "design": {"dopant": "Ga", "codopant": "Nb", "share": 75}, "added_cations_1e14_per_cm2": {"Ga": 1.81, "Nb": 5.44}, "method": "Learned potentials made this structure. NEP89 quenched the two films, and PET-MAD relaxed them, and then, with every mass set to 25 u, melted the middle of the stack at 5000 K, held it at 3200 K for 4.5 ps, cooled it to 1400 K in 9 ps and then to 100 K, and relaxed it. r²SCAN at 500 eV (PAW, Γ point, dipole correction) then relaxed it for up to 12 steps, towards 0.12 eV/Å. Atoms tagged 0 stayed where the potentials put them, and those tagged 2 moved as one body. The undoped stacks' and crystalline oxides' values were calculated beforehand in the DFT code, with the same PAW files. A threshold shift is the vacuum step of a blank, which is the same stack with a layer of HfO₂, less this stack's.", "check_against_measurements": "This method missed its check: for six elements, differences between mean shifts were 0.32 V off, where 0.25 was allowed and predicting no change gives 0.44. That supports a large change's direction, and not its size. The other quantities are unchecked. No measured shift was compared for Ga. No measured shift was compared for Nb.", "limits": "There is no silicon channel, gate metal or fixed charge, and the layer was put at the interface by hand. The potentials have no explicit long-range electrostatics. PET-MAD's energies favour large dipoles more than r²SCAN's do, so it probably exaggerates differences between layers. The slab's free faces can set its gap. The melt's height is fixed by an assumed volume for each oxide, which the added thickness mostly repeats.", "note": "This is one small glass. Its step scatters from glass to glass by 0.6 to 1.2 V, depending on the layer, so only the mean of many is a prediction. A state's shares are as the DFT code divides it among the atoms, and another division would give other shares.", "zero_of_the_shifts": "The blank only adds HfO₂ to HfO₂, which should shift nothing, yet its vacuum step lies 0.26 ± 0.05 V from that of the stack with no layer, for an unknown cause. So the zero of these shifts is unsure by about that much, and those from the blank were mostly more negative than the measured ones. This layer's mean shift is negative from the blank and positive from the stack with no layer, so the calculation doesn't show which way it moves a threshold.", "threshold_shift_of_all_cells_V": {"mean": -0.053, "standard_error": 0.064, "cells": 125, "mean_from_the_stack_with_no_layer": 0.201}, "r2SCAN": {"vacuum_step_hafnia_less_silica_eV": 0.015, "slab_gap_eV": 3.181, "highest_filled_state_shares": {"O": 0.95, "Si": 0.0, "Hf": 0.04, "Nb": 0.0, "Ga": 0.0}, "lowest_empty_state_shares": {"O": 0.33, "Si": 0.01, "Hf": 0.07, "Nb": 0.59, "Ga": 0.01}, "threshold_shift_V": -1.608, "largest_force_left_eV_per_angstrom": 0.072, "dopants": {"Ga": {"effective_coordination_number": 3.92, "oxygen_bond_angstrom": 1.834, "share_of_its_oxygens_on_Si": 0.38, "share_of_its_oxygens_on_Hf": 0.38}, "Nb": {"effective_coordination_number": 4.41, "oxygen_bond_angstrom": 1.901, "share_of_its_oxygens_on_Si": 0.12, "share_of_its_oxygens_on_Hf": 0.67}}, "Si_O_Si_bridges": 43, "oxygens_on_one_Si": 9, "O_O_bonds": 0}, "structure_from_the_learned_potentials": {"cell_angstrom": [10.5, 10.5, 30.0], "elements": "O O O Si O O Si O O Si Si Si O O Si Si O Si O Si O Si Si Si O O Si O Si O O O Si Si O O Si O O Si O O Si O O O O O O O O O O Si O Si Si O O Si O O O O O O O O Si O O O O O O O Hf Hf Hf Hf Hf Hf O Hf O Hf O O O O Hf O Hf O O O Hf O O Hf O O O O O O Hf Hf O O O O Hf Hf O O O O O O O O O O Hf O O O O O Hf Hf Hf Hf O Hf O Hf O O O O O Hf O O O O O O O O Nb O Ga Nb Nb O Nb O O O O O O O Ga O Nb Nb", "tags": "10010000100000111011110111110010001010000100001011110011000110000111010121122221211111121222112222112211111121212121211121222121221122221212122111111111111111111111111111", "positions_angstrom": [[2.609, 1.644, 16.926], [1.394, 6.51, 7.702], [8.62, 4.161, 5.445], [0.882, 2.993, 12.564], [8.257, 10.079, 8.984], [5.277, 7.773, 5.916], [3.845, 8.242, 6.484], [9.301, 0.424, 6.883], [4.518, 8.294, 10.419], [4.896, 7.31, 9.195], [1.675, 0.043, 9.07], [8.517, 4.153, 8.573], [9.757, 8.275, 7.616], [2.667, 0.768, 8.033], [7.335, 10.084, 10.369], [6.723, 2.172, 11.421], [5.275, 2.124, 12.191], [6.628, 7.547, 6.77], [4.124, 4.344, 11.904], [4.223, 9.83, 10.776], [5.701, 10.35, 10.213], [8.005, 6.094, 13.957], [4.367, 3.67, 6.487], [7.974, 8.952, 12.936], [9.229, 9.876, 13.372], [10.346, 1.798, 12.803], [8.884, 4.27, 11.575], [0.024, 4.037, 11.528], [2.022, 5.938, 6.319], [6.277, 7.185, 8.337], [7.759, 8.802, 11.297], [3.202, 4.806, 6.353], [3.911, 0.792, 7.023], [8.727, 9.536, 7.534], [6.479, 2.614, 9.867], [3.847, 7.892, 8.088], [0.916, 6.639, 11.22], [3.892, 2.138, 6.065], [4.679, 3.568, 8.077], [0.535, 7.675, 8.422], [0.061, 2.708, 6.613], [7.814, 3.158, 12.074], [7.195, 4.681, 6.115], [7.486, 8.92, 6.702], [1.434, 8.998, 8.666], [0.747, 5.16, 5.603], [4.692, 5.923, 9.995], [3.81, 9.864, 6.242], [0.119, 7.078, 9.911], [7.625, 0.816, 11.397], [4.102, 10.042, 12.373], [2.416, 1.381, 14.253], [7.202, 4.192, 7.653], [10.064, 4.243, 6.264], [8.719, 5.353, 12.733], [3.882, 5.85, 11.428], [5.148, 2.332, 9.005], [7.341, 6.294, 6.054], [0.371, 0.977, 8.869], [3.86, 2.797, 11.58], [2.721, 10.334, 10.333], [2.702, 7.331, 5.73], [9.688, 4.899, 7.716], [8.979, 2.593, 8.689], [5.714, 4.137, 5.637], [2.3, 5.967, 10.924], [3.934, 2.255, 10.061], [8.457, 4.759, 10.077], [9.943, 1.676, 7.738], [4.119, 6.896, 12.595], [5.21, 1.019, 8.018], [0.552, 7.244, 12.584], [9.95, 0.824, 24.555], [4.432, 3.295, 18.392], [8.808, 6.79, 20.52], [1.201, 3.217, 22.54], [2.953, 4.634, 23.021], [1.201, 1.971, 24.127], [8.206, 7.216, 24.13], [0.122, 8.276, 14.367], [6.453, 4.635, 23.02], [9.224, 3.19, 16.976], [0.532, 10.305, 18.197], [8.397, 4.357, 19.915], [2.925, 4.168, 20.831], [1.114, 0.029, 20.103], [6.882, 9.929, 20.77], [8.212, 8.465, 22.548], [10.479, 1.471, 20.707], [1.202, 5.744, 22.74], [9.953, 9.88, 23.033], [1.204, 8.466, 22.547], [7.061, 0.853, 19.287], [7.846, 7.207, 18.318], [9.956, 8.512, 24.51], [2.952, 8.514, 24.503], [8.202, 1.969, 24.125], [2.95, 3.267, 24.496], [10.212, 3.503, 18.876], [4.79, 3.456, 20.397], [9.951, 3.265, 24.501], [4.701, 0.496, 22.737], [6.659, 8.016, 16.124], [1.71, 9.366, 14.261], [5.918, 7.629, 20.039], [10.222, 4.796, 20.949], [3.98, 8.401, 20.223], [1.03, 3.123, 20.365], [4.704, 5.748, 22.732], [0.628, 4.028, 16.52], [6.45, 3.265, 24.491], [10.309, 8.984, 20.582], [2.95, 9.882, 23.03], [6.101, 9.943, 15.833], [2.957, 6.071, 24.549], [8.252, 9.658, 18.631], [8.204, 0.492, 22.741], [8.522, 5.801, 15.47], [0.903, 6.857, 15.586], [8.5, 1.5, 17.774], [2.952, 0.826, 24.552], [8.061, 4.587, 17.9], [1.2, 0.494, 22.742], [4.699, 3.222, 22.537], [6.452, 9.883, 23.029], [2.854, 9.864, 21.013], [6.454, 6.072, 24.548], [6.388, 4.619, 20.774], [8.208, 3.217, 22.539], [8.204, 5.745, 22.737], [9.154, 1.344, 14.346], [3.899, 1.065, 18.354], [4.7, 1.972, 24.121], [4.705, 7.218, 24.127], [9.953, 6.07, 24.553], [9.954, 4.632, 23.025], [4.717, 0.666, 15.089], [1.204, 7.217, 24.132], [5.817, 0.428, 17.64], [6.455, 8.514, 24.501], [2.338, 1.688, 19.62], [4.703, 8.47, 22.545], [6.45, 0.825, 24.55], [0.469, 7.066, 20.624], [6.41, 6.132, 13.953], [2.297, 2.514, 11.887], [1.192, 3.716, 13.957], [3.68, 9.585, 18.664], [2.441, 7.216, 20.268], [9.767, 8.927, 16.071], [6.503, 9.108, 13.589], [8.465, 2.993, 15.133], [3.41, 10.229, 14.11], [4.348, 8.683, 14.942], [4.149, 4.551, 17.133], [9.492, 10.348, 17.219], [2.031, 2.732, 15.507], [10.36, 1.335, 15.94], [7.209, 6.395, 16.841], [5.168, 1.503, 19.991], [3.464, 3.865, 15.583], [0.296, 6.607, 18.618], [8.61, 7.596, 13.636], [2.77, 5.699, 17.606], [7.721, 2.553, 19.956], [7.863, 0.216, 15.534], [5.298, 7.574, 13.8], [5.571, 5.617, 17.008], [7.68, 8.202, 20.036], [1.042, 5.832, 17.108]]}, "structure_after_r2SCAN": {"cell_angstrom": [10.5, 10.5, 30.0], "elements": "O O O Si O O Si O O Si Si Si O O Si Si O Si O Si O Si Si Si O O Si O Si O O O Si Si O O Si O O Si O O Si O O O O O O O O O O Si O Si Si O O Si O O O O O O O O Si O O O O O O O Hf Hf Hf Hf Hf Hf O Hf O Hf O O O O Hf O Hf O O O Hf O O Hf O O O O O O Hf Hf O O O O Hf Hf O O O O O O O O O O Hf O O O O O Hf Hf Hf Hf O Hf O Hf O O O O O Hf O O O O O O O O Nb O Ga Nb Nb O Nb O O O O O O O Ga O Nb Nb", "tags": "10010000100000111011110111110010001010000100001011110011000110000111010121122221211111121222112222112211111121212121211121222121221122221212122111111111111111111111111111", "positions_angstrom": [[2.704, 1.506, 16.876], [1.394, 6.51, 7.702], [8.62, 4.161, 5.445], [0.901, 2.998, 12.564], [8.257, 10.079, 8.984], [5.277, 7.773, 5.916], [3.845, 8.242, 6.484], [9.301, 0.424, 6.883], [4.493, 8.295, 10.402], [4.896, 7.31, 9.195], [1.675, 0.043, 9.07], [8.517, 4.153, 8.573], [9.757, 8.275, 7.616], [2.667, 0.768, 8.033], [7.359, 10.076, 10.383], [6.76, 2.188, 11.402], [5.321, 2.133, 12.181], [6.628, 7.547, 6.77], [4.204, 4.357, 11.921], [4.234, 9.834, 10.771], [5.727, 10.326, 10.207], [8.073, 6.119, 13.957], [4.367, 3.67, 6.487], [8.078, 8.967, 12.941], [9.335, 9.892, 13.346], [10.37, 1.791, 12.726], [8.917, 4.295, 11.564], [0.06, 4.081, 11.536], [2.022, 5.938, 6.319], [6.277, 7.185, 8.337], [7.83, 8.812, 11.304], [3.202, 4.806, 6.353], [3.911, 0.792, 7.023], [8.727, 9.536, 7.534], [6.493, 2.613, 9.843], [3.847, 7.892, 8.088], [0.954, 6.614, 11.221], [3.892, 2.138, 6.065], [4.679, 3.568, 8.077], [0.535, 7.675, 8.422], [0.061, 2.708, 6.613], [7.845, 3.183, 12.04], [7.195, 4.681, 6.115], [7.486, 8.92, 6.702], [1.434, 8.998, 8.666], [0.747, 5.16, 5.603], [4.717, 5.924, 9.992], [3.81, 9.864, 6.242], [0.158, 7.058, 9.908], [7.655, 0.832, 11.371], [4.146, 10.046, 12.361], [2.534, 1.4, 14.194], [7.202, 4.192, 7.653], [10.064, 4.243, 6.264], [8.743, 5.386, 12.704], [3.932, 5.857, 11.443], [5.148, 2.332, 9.005], [7.341, 6.294, 6.054], [0.371, 0.977, 8.869], [3.903, 2.818, 11.598], [2.73, 10.343, 10.326], [2.702, 7.331, 5.73], [9.688, 4.899, 7.716], [8.979, 2.593, 8.689], [5.714, 4.137, 5.637], [2.345, 5.948, 10.951], [3.953, 2.263, 10.076], [8.475, 4.78, 10.063], [9.943, 1.676, 7.738], [4.207, 6.916, 12.586], [5.21, 1.019, 8.018], [0.623, 7.273, 12.569], [9.981, 0.673, 24.552], [4.474, 3.212, 18.386], [8.887, 6.654, 20.509], [1.231, 3.066, 22.536], [2.984, 4.483, 23.017], [1.231, 1.821, 24.124], [8.237, 7.065, 24.127], [0.236, 8.28, 14.382], [6.483, 4.484, 23.016], [9.318, 3.181, 17.012], [0.628, 10.207, 18.204], [8.436, 4.313, 19.938], [2.964, 4.033, 20.825], [1.162, -0.082, 20.13], [6.958, 9.839, 20.749], [8.243, 8.315, 22.544], [10.53, 1.36, 20.695], [1.233, 5.594, 22.737], [9.984, 9.73, 23.03], [1.235, 8.315, 22.544], [7.134, 0.786, 19.279], [7.895, 7.178, 18.328], [9.987, 8.362, 24.506], [2.983, 8.364, 24.5], [8.232, 1.818, 24.122], [2.981, 3.116, 24.492], [10.263, 3.395, 18.882], [4.834, 3.338, 20.399], [9.982, 3.114, 24.497], [4.732, 0.345, 22.733], [6.739, 7.989, 16.13], [1.804, 9.393, 14.322], [6.022, 7.525, 20.105], [10.278, 4.664, 20.949], [4.055, 8.279, 20.244], [1.082, 3.006, 20.364], [4.734, 5.598, 22.729], [0.739, 4.04, 16.581], [6.48, 3.115, 24.488], [10.339, 8.874, 20.599], [2.981, 9.732, 23.026], [6.213, 9.934, 15.814], [2.988, 5.921, 24.545], [8.36, 9.605, 18.627], [8.235, 0.342, 22.738], [8.607, 5.808, 15.46], [1.007, 6.864, 15.577], [8.579, 1.456, 17.743], [2.982, 0.675, 24.548], [8.149, 4.578, 17.911], [1.23, 0.343, 22.739], [4.73, 3.071, 22.533], [6.482, 9.732, 23.025], [2.896, 9.723, 21.008], [6.484, 5.921, 24.544], [6.42, 4.514, 20.781], [8.238, 3.066, 22.536], [8.235, 5.594, 22.733], [9.279, 1.35, 14.374], [3.968, 0.944, 18.359], [4.731, 1.821, 24.118], [4.736, 7.068, 24.123], [9.983, 5.92, 24.549], [9.984, 4.481, 23.021], [4.854, 0.678, 15.044], [1.234, 7.066, 24.128], [5.903, 0.375, 17.621], [6.485, 8.363, 24.497], [2.399, 1.548, 19.609], [4.734, 8.32, 22.541], [6.48, 0.675, 24.546], [0.543, 6.952, 20.664], [6.48, 6.155, 13.956], [2.33, 2.589, 11.88], [1.171, 3.649, 14.001], [3.812, 9.465, 18.675], [2.518, 7.092, 20.294], [9.846, 8.94, 16.046], [6.602, 9.124, 13.588], [8.583, 2.99, 15.142], [3.505, 10.25, 14.122], [4.439, 8.693, 14.95], [4.228, 4.485, 17.138], [9.574, 10.314, 17.255], [2.043, 2.647, 15.542], [10.518, 1.363, 15.938], [7.287, 6.356, 16.835], [5.232, 1.4, 19.977], [3.441, 3.823, 15.629], [0.414, 6.532, 18.629], [8.695, 7.61, 13.643], [2.929, 5.735, 17.593], [7.762, 2.499, 19.912], [7.971, 0.215, 15.51], [5.379, 7.599, 13.806], [5.683, 5.508, 16.955], [7.771, 8.112, 20.056], [1.194, 5.841, 17.107]]}, "run_times": ["melt and quench of 2 cells with the learned potential PET-MAD, 64 runs (170 atoms): 2,083 to 6,668 s each on 4 vCPUs (AMD EPYC, Intel Xeon).", "r²SCAN relaxation, 128 runs (170 atoms): 102 to 1,479 s each on 16 vCPUs (AMD EPYC, Intel Xeon).", "HSE06 single point, 4 runs (170 atoms): 487 to 857 s each on 16 vCPUs (AMD EPYC, Intel Xeon)."]}